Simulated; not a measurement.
{"formula": "K3Ir(CN)6", "space_group": "Pbcn", "property": "relaxed structure and formation energy", "method": {"name": "r²SCAN", "program": "dft", "known_error": "On compounds other than oxides and halides in our tests, it missed measured formation enthalpies by 0.06 eV per atom and volumes by 1.6% on average. Its competing phases and elements may have used any of our builds. Put on one zero, their energies agreed within 0.13 meV per atom in nine of ten, but about one magnetic run in fifty ended in another state."}, "notes": ["A learned potential took the relaxation's first steps, and DFT finished it. No distortion of lower symmetry was looked for, except any that an order of spins or orbitals brings, so the crystal may be unstable against one.", "The values with spin–orbit coupling rest on a further run, with no atom moved. All the others leave it out.", "The hull is built from a list of measured and predicted phases of these elements, in the same method. Most of those were relaxed by a learned potential and then loosely by DFT, which in a few left the potential's cell as it was.", "In our tests the cohesive energies of 22 transition metals missed by 0.4 eV per atom on average, and a compound carries its elements' errors in proportion.", "A label such as K1 counts that element's sites, in the structure's order.", "The formation energy is relative to bcc K, fcc Ir, graphite and N₂ molecules.", "Our list of phases has no other structure of this formula, so none was compared.", "The gap in r²SCAN is typically 20 to 30% too narrow, by our tests.", "With spin–orbit coupling a gap in r²SCAN is usually too narrow, so it needn't be nearer the real one than the gap without."], "caution": "Some of these results are doubtful; see the notes after them.", "structure": {"cell": {"a": 10.546, "b": 8.427, "c": 13.593}, "sites": [["K", "4c", 0, 0.1281, 0.25], ["K", "8d", 0.2343, 0.1239, 0.5007], ["Ir", "4c", 0, 0.6241, 0.25], ["C", "8d", 0.0562, 0.2062, 0.8449], ["C", "8d", 0.0569, 0.4569, 0.3464], ["C", "8d", 0.172, 0.3757, 0.6867], ["N", "8d", 0.0883, 0.1055, 0.8978], ["N", "8d", 0.0901, 0.3601, 0.4017], ["N", "8d", 0.2297, 0.1252, 0.1477]], "relaxed_in": "r²SCAN", "before_relaxation": {"source": "a measured one from the Crystallography Open Database", "space_group": "Pbcn", "cell": {"a": 10.532, "b": 8.451, "c": 13.595}, "sites": [["K", "4c", 0, 0.1282, 0.25], ["K", "8d", 0.2307, 0.1231, 0.5019], ["Ir", "4c", 0, 0.624, 0.25], ["C", "8d", 0.0554, 0.2061, 0.8458], ["C", "8d", 0.0565, 0.4565, 0.3474], ["C", "8d", 0.1737, 0.3762, 0.687], ["N", "8d", 0.0857, 0.1068, 0.8986], ["N", "8d", 0.0885, 0.3616, 0.4018], ["N", "8d", 0.2293, 0.1255, 0.149]]}}, "values": {"formation_energy_eV_per_atom": -0.31, "energy_above_hull_meV_per_atom": 0, "cohesive_energy_eV_per_atom": 5.57, "band_gap_eV": 5.9, "gap_is_direct": false, "least_direct_gap_eV": 5.95, "density_g_per_cm3": 2.56, "volume_Å3_per_atom": 18.87, "magnetic_order": "none", "formation_energy_with_spin_orbit_eV_per_atom": -0.309, "band_gap_with_spin_orbit_eV": 5.7, "least_direct_gap_with_spin_orbit_eV": 5.7, "dimensions_of_bonding": 3, "is_polar": false, "nearest_neighbours_Å": {"C–N": 1.16, "Ir–C": 2.01, "K–N": 2.79}, "neighbours": {"K1": "6 N (2 at 2.79, 2 at 2.96 and 2 at 3.00 Å) and 4 C (2 at 3.12 and 2 at 3.15 Å) [2 more C at 3.56 Å]", "K2": "6 N at 2.84 to 3.26 Å and 4 C at 3.35 to 3.43 Å [1 more N at 3.67 Å]", "Ir": "6 C (4 at 2.01 and 2 at 2.02 Å) [IrC₆ octahedron]", "C1 and C2": "1 N at 1.16 Å, 1 Ir at 2.01 to 2.02 Å (N–C–Ir 178 to 180°) and 2 K at 3.12 to 3.38 Å", "C3": "1 N at 1.16 Å and 1 Ir at 2.01 Å (N–C–Ir 178°)", "N1, N2 and N3": "1 C at 1.16 Å and 3 K at 2.79 to 3.26 Å"}, "lowest_mixture_of_other_formulas": [{"formula": "KC2N3", "space_group": "P2_1/c", "share_of_atoms": 0.562, "formation_energy_eV_per_atom": -0.256, "structure_is_from": "the Materials Project"}, {"formula": "K2CN2", "space_group": "C2/m", "share_of_atoms": 0.234, "formation_energy_eV_per_atom": -0.598, "structure_is_from": "the Materials Project"}, {"formula": "C", "share_of_atoms": 0.141}, {"formula": "Ir", "share_of_atoms": 0.062}], "energy_above_that_mixture_meV_per_atom": -26}, "measured": ["Measured at an unlisted temperature: a = 10.532 Å, b = 8.451 Å and c = 13.595 Å (Avila et al., Dalton Transactions, 2021; COD 7706413). The relaxed volume is 0.2% smaller. In the measured cell, the relaxed fractional coordinates put every atom within 0.05 Å of its measured place.", "Measured: volume 18.91 Å³/atom (296 K, diffraction)."], "notes_on_the_results": {"notes": ["The relaxed crystal is itself among the listed phases, and the Materials Project or the COD lists a sample in its space group.", "No moments survive from a start with parallel spins.", "The band gap is indirect, from Γ to the zone-boundary point k = (0.5, 0.5, 0). The least direct gap lies at the zone-boundary point k = (0.5, 0.5, 0). Here k is in the reciprocal axes of the conventional cell.", "Its band edges weren't searched for again with spin–orbit coupling, so its gap with that may be too wide."]}, "run_times": {"relaxation_and_ground_state": ["The learned potential PET-MAD, first guess at the structure, which DFT may not use (64 atoms): 17 s on 4 vCPUs (AMD EPYC).", "r²SCAN single point, 2 runs (64 atoms): 17 s (36 k-points) and 21 s (12 k-points, spin-polarised) on 16 vCPUs (AMD EPYC).", "r²SCAN single point (64 atoms, 8 k-points): 23 s on 4 vCPUs (AMD EPYC).", "r²SCAN relaxation (64 atoms, 12 k-points, 5 steps): 20 s on 16 vCPUs (AMD EPYC).", "r²SCAN single point with band energies, 2 runs (64 atoms, 12 k-points): 19 s (bands at 10 k-points) and 42 s (bands at 53 k-points) on 16 vCPUs (AMD EPYC).", "r²SCAN+SOC single point with band energies (64 atoms, 8 k-points, bands at 11 k-points): 56 s on 16 vCPUs (AMD EPYC).", "Together these used 49 vCPU-minutes."]}}